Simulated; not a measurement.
{"formula": "SrZnOTe", "space_group": "Pnma", "property": "spin–orbit splittings at the band edges", "method": {"name": "r²SCAN with spin–orbit coupling", "program": "dft", "known_error": "In our tests on 11 semiconductors with no atom heavier than tellurium, r²SCAN's split-off energies were typically 5% under the measured ones (in Carrier and Wei, arXiv:cond-mat/0403409), while its gaps are usually too narrow, and its spin splittings have had only one test against measurement (Sakano et al., arXiv:1205.3005)."}, "notes": ["The bands, and so the gap, were made self-consistent with spin–orbit coupling, with no atom moved.", "The crystal has an inversion, which with time reversal keeps every level twofold, so no band's spins are split.", "The remaining notes are on the crystal's structure and ground state.", "The gap of an oxide of Zn, Cd, In or tetravalent Sn in r²SCAN is often half the real one.", "With spin–orbit coupling a gap in r²SCAN is usually too narrow, so it needn't be nearer the real one than the gap without."], "caution": "The crystal's structure or ground state is in some doubt; see the notes after the results.", "values": {"r²SCAN_gap_without_the_coupling_eV": 2.4, "r²SCAN_gap_with_the_coupling_eV": 2.29, "valence_top_at": "Γ", "conduction_bottom_at": "Γ", "valence_spin_splitting_meV": 0, "valence_spin_splitting_coefficient_α_eV_Å": 0, "conduction_spin_splitting_meV": 0, "conduction_spin_splitting_coefficient_α_eV_Å": 0}, "structure": {"cell": {"a": 6.432, "b": 4.286, "c": 13.772}, "sites": [["Sr", "4c", 0.2323, 0.25, 0.1108], ["Zn", "4c", 0.1388, 0.25, 0.802], ["O", "4c", 0.3312, 0.25, 0.6924], ["Te", "4c", 0.2353, 0.25, 0.4075]], "relaxed_in": "r²SCAN", "starting_structure": "a calculated one from the Open Quantum Materials Database"}, "ground_state": {"method": "r²SCAN", "program": "dft", "energy_above_hull_meV_per_atom": 47, "magnetic_order": "none"}, "notes_on_the_results": {"notes": ["Without the coupling, neither edge is a threefold level that lies clear of the other bands, so no split-off energy is given.", "The remaining notes are on the crystal's structure and ground state.", "Another structure of this formula, one from OQMD in space group P6_3mc, lies 34 meV per atom below the crystal."]}, "run_times": {"this_property": ["r²SCAN+SOC single point with band energies (16 atoms, 24 k-points, with a search for the band edges over many further k-points): 29 s on 16 vCPUs (AMD EPYC)."]}}